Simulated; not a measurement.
{"formula": "NiAl", "space_group": "Pm-3m", "property": "relaxed structure and ground state", "method": {"name": "vdW-DF3-opt2", "program": "VASP 6.6.1", "in_general": "The crystal is relaxed with density functional theory in VASP, a plane-wave PAW code, using vdW-DF3-opt2, a nonlocal van der Waals functional, with spin. DFT starts from a learned potential's guess (PET-MAD or PET-OMat) where that lies near the starting structure, and from the starting structure too where the guess goes far. A few collinear magnetic orders are tried wherever a moment survives, and the relaxation keeps the starting symmetry unless such an order lowers it. All this is at 0 K, for perfectly ordered crystals, without zero-point energy, spin–orbit coupling or a Hubbard U. VASP gives the energies, forces and stresses, and our own optimiser moves the atoms and the cell, with the stress corrected for the finite cutoff."}, "values": {"volume_Å3_per_atom": 11.89, "density_g_per_cm3": 5.98, "formation_energy_eV_per_atom": -0.669, "band_gap_eV": 0.0, "magnetic_order": "none"}, "structure": {"cell": {"a": 2.876}, "sites": [["Ni", "1a", 0, 0, 0], ["Al", "1b", 0.5, 0.5, 0.5]], "relaxed_in": "vdW-DF3-opt2", "starting_structure": "a measured one from the Crystallography Open Database", "before_relaxation": {"space_group": "Pm-3m", "cell": {"a": 2.881}, "sites": [["Ni", "1a", 0, 0, 0], ["Al", "1b", 0.5, 0.5, 0.5]]}}, "measured": ["Measured at an unlisted temperature: a = 2.881 Å (Wyckoff, Crystal Structures, volume 1, 1963; COD 9008802). The relaxed volume is 0.5% smaller."], "notes_on_the_results": {"notes": ["Relaxed NiAl: space group Pm-3m, 2 atoms in the primitive cell, 11.89 Å³ per atom, 5.98 g/cm³", "Neighbours: Ni has 8 Al at 2.49 Å and 6 Ni at 2.88 Å. Al has 8 Ni at 2.49 Å and 6 Al at 2.88 Å.", "Formation energy: −0.669 eV per atom, from ferromagnetic fcc Ni (space group Fm-3m) and fcc Al (space group Fm-3m).", "Magnetism: no moments. No lower state came from starting with parallel spins.", "Band gap (vdW-DF3-opt2): none, so it is a metal. The density of states at the Fermi level, averaged over about 0.1 eV, is 0.40 per eV per atom."]}, "run_times": {"this_calculation": ["VASP, vdW-DF3-opt2 single point, 4 runs (2 atoms, light settings): from 9 s (13×13×13 k-mesh) to 21 s (13×13×13 k-mesh, spin-polarised) on 16 vCPUs, summing to 62 s.", "The learned potential PET-OMat, finite-difference Hessian to precondition DFT's relaxation, 2 runs (2 atoms): 9 to 10 s each on 4 vCPUs (Intel Xeon).", "VASP, vdW-DF3-opt2 relaxation, 2 runs (2 atoms, 3 steps): 38 s (2,048 k-points) and 90 s (4,394 k-points) on 16 vCPUs.", "VASP, vdW-DF3-opt2 single point with band energies (2 atoms, 2,048 k-points, bands at 176 k-points): 11 s on 16 vCPUs (AMD EPYC).", "Together these used 55 vCPU-minutes."]}}